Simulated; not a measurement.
{"formula": "Ba2SrRuO6", "space_group": "Fm-3m", "property": "magnetic ground state among collinear orders", "method": {"name": "r²SCAN", "program": "our DFT code", "known_error": "On oxides and halides that come out as metals without a U in our tests, it told rightly whether a magnet has a net moment or is an antiferromagnet in 25 of 44, and gave moments to 32 of 38 that have no magnetic order. Its competing phases and elements may have used any of our builds. Put on one zero, their energies agreed within 0.13 meV per atom in nine of ten, but about one magnetic run in fifty ended in another state."}, "notes": ["The moments are spins alone, and a site's is that within a sphere whose radius is about 0.4 of its atom's shortest bond. That holds only a third to three quarters of a 4d or 5d ion's spin.", "The polarisation is averaged over about 0.1 eV.", "Without a U, r²SCAN can turn an insulating oxide or halide with moments into a metal.", "r²SCAN can give a metal moments that are too large, or that the real one lacks, and can choose the wrong order."], "caution": "Some of these results are doubtful; see the notes after them.", "structure": {"cell": {"a": 8.546}, "sites": [["Ba", "8c", 0.25, 0.25, 0.25], ["Sr", "4a", 0, 0, 0], ["Ru", "4b", 0.5, 0.5, 0.5], ["O", "24e", 0.2767, 0, 0]], "relaxed_in": "r²SCAN", "starting_structure": "a calculated one from the Alexandria database"}, "values": {"magnetic_order": "ferromagnetic", "kind_of_order_is_decided_in_this_method": true, "net_moment_μB_per_formula_unit": 2.0, "magnetisation_T": 0.15, "site_moments_μB": {"Ru": 1.08, "O": 0.06}, "spin_polarisation_at_fermi_level_percent": 100, "whole_band_gap_of_the_insulating_spin_eV": 1.24, "list_of_orders": [{"order": "parallel spins", "energy_meV_per_magnetic_atom": 0}, {"order": "spins opposed in half of the Ru–Ru pairs at 6.04 Å", "energy_meV_per_magnetic_atom": 9.2}, {"order": "spins opposed in 1/3 of the Ru–Ru pairs at 6.04 Å", "energy_meV_per_magnetic_atom": 14.2}, {"order": "spins opposed in 2/3 of the Ru–Ru pairs at 6.04 Å", "energy_meV_per_magnetic_atom": 26}]}, "ground_state": {"method": "r²SCAN", "program": "our DFT code", "energy_above_hull_meV_per_atom": 14}, "repeats": [{"of": "relaxation and ground state", "report": ["VASP relaxed Ba₂SrRuO₆ again in r²SCAN, from our DFT code's structure but with its own starting spins, with VASP's own PAW files and energies of the elements. Our DFT code's values are in brackets.", "It has space group Fm-3m, with a = 8.546 Å (8.546 Å). The forces and stress were already within the tolerances, so nothing moved.", "Formation energy: −2.345 eV per atom (−2.335).", "Volume: 15.60 Å³ per atom (15.60).", "Gap: 0.00 eV (0.00).", "Net moment: 2.00 μB per formula unit (2.00).", "Largest site moment: 1.08 μB (1.08).", "Magnetism: undecided, since the lowest states are too close to rank with confidence. One has opposed spins and no net moment, and the results here are for another, which is ferromagnetic, with a net moment of 2.00 μB per formula unit (μ₀M = 0.149 T). The moments within atomic spheres, whose radii are about 0.4 of each atom's shortest bond and so grow with it, are Ru 1.08, O 0.06 μB.", "This is the lowest state found from nine collinear starts. On the structure relaxed from parallel spins, rougher runs with fewer k-points give the states these energies in meV per Ru, by the share of Ru–Ru pairs that are opposed: parallel, 0; 1/4 at 6.04 Å, +3.4; half at 6.04 Å, +11.9; 2/3 at 6.04 Å, +36. With each relaxed and with the full k-points, the best other state of short period (half at 6.04 Å) lies 7.1 meV per Ru higher. An order that turns over less often, as with two layers up and two down, or unevenly, as with one spin in four, lies closer to parallel spins, at +4.7 meV per Ru with the full k-points, but isn't counted as the best other state. The list leaves out the state without moments, which lies at +396.", "The Ru ions lie on a symmetry axis with their d level partly filled. Uniform strains that split it led to no clearly lower state, but no run started from a Jahn–Teller distortion that alternates from ion to ion. So r²SCAN could have missed a gap that needs such a distortion, or an order of the orbitals or charges."], "run_times": {"this_calculation": ["VASP, r²SCAN single point, 13 runs: from 54 s (10 atoms, 5×5×5 k-mesh, light settings) to 16 min (20 atoms, 64 k-points, spin-polarised, light settings) on 4 vCPUs (AMD EPYC), summing to 65 min.", "VASP, r²SCAN single point, 3 runs (spin-polarised): from 13 min (20 atoms, 256 k-points) to 39 min (40 atoms, 128 k-points) on 16 vCPUs (AMD EPYC), summing to 69 min.", "The learned potential PET-OMat, finite-difference Hessian to precondition DFT's relaxation, 2 runs: 10 s (10 atoms) and 13 s (20 atoms) on 4 vCPUs.", "VASP, r²SCAN relaxation (10 atoms, 5×5×5 k-mesh, spin-polarised, 1 step): 3.0 min on 4 vCPUs (AMD EPYC).", "VASP, r²SCAN relaxation (20 atoms, 64 k-points, spin-polarised, 3 steps): 7.1 min on 16 vCPUs (AMD EPYC).", "VASP, r²SCAN single point with band energies (10 atoms, 8×8×8 k-mesh, bands at 70 k-points, spin-polarised): 4.5 min on 16 vCPUs (AMD EPYC).", "Together these used 26 vCPU-hours."]}}], "notes_on_the_results": {"notes": ["By their coarse meshes of k-points, the list's energies can be several meV off.", "Another structure of this formula, one built by analogy with a form of Ba₂SrOsO₆, in space group I4/m, lies 12 meV per atom below the crystal.", "This is the lowest state found from nine collinear starts. The list's distances and energies, per Ru, are from rougher runs with fewer k-points, on the structure relaxed from parallel spins. With the two compared states relaxed and with the full k-points, the best other state lies 7.1 meV per Ru higher. The list leaves out the state without moments, which lies at +400.", "The Ru ions lie on a symmetry axis and, by a rough count from the net moment, may have their d level partly filled. Uniform strains that split it led to no clearly lower state, but no run started from a Jahn–Teller distortion that alternates from ion to ion. So r²SCAN could have missed a gap that needs such a distortion, or an order of the orbitals or charges.", "It is a half-metal, with its gap in the minority spin.", "The ground state leaves out spin–orbit coupling, which is strong on Ru, and can change or remove the moments, and with them the order and any gap."]}}